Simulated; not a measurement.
{"formula": "PbAm3I8", "space_group": "P3m1", "property": "orbital make-up of the electronic states", "method": {"name": "r²SCAN+rVV10, with Löwdin's projections of the states", "program": "our DFT code", "known_error": "In our tests on 61 crystals, our DFT code and VASP agreed within 0.05 eV on a centre and 1 point on a share nine times in ten, but another choice of orbitals often changes a share by 10 to 60% of itself, and typically moves a centre by 0.1 eV, or by 0.3 for an early metal's d and 0.7 for a metal's p."}, "notes": ["Our DFT code projects the states on free atoms' orbitals, made orthogonal by Löwdin's method, and our own script averages over energy, so counts and shares are approximate.", "A shell's centre is the mean energy of the middle 80% of its filled states, over all its element's atoms, and its marks are the means around their 10% and 90% points. Its count includes its share of the bonds, so a formally empty shell has one too.", "Energies are from the valence-band top, and states are counted down to −12 eV, or −17 for Pb 6s, Pb 6p, Am 6d and I 5p. A shell may have gaps between its marks, so its centre is a mean and needn't be a level. Weight in a distant band can pull a mark far out, and the centre too.", "In reality the 5f states of Am are much changed by spin–orbit coupling and by correlation, which are left out, so their figures are only a rough guide.", "The shares of the highest filled and the lowest empty state are means over any states that are degenerate with them. Those within 0.3 eV can differ, since a flatter band nearby can outweigh that state.", "The rest of the states lies in shells that aren't named, such as most elements' outer s, or in no orbital, as between the atoms. Most metals' empty p shells aren't projected on, so their neighbours' counts and shares take in part of that weight.", "The d shell of Am is wide enough to take in part of the neighbours' states, so its weight in the filled states can be too high.", "These states are calculated without spin–orbit coupling, which would split I 5p and Pb 6p, and could mix or swap the make-up of the band edges.", "The remaining notes are on the crystal's structure and ground state.", "Nearly all the compounds of Am from which the hull is built are copies of like elements' compounds, so a missing competing phase is likelier than usual.", "A partly filled 5f shell has several states in r²SCAN, and a calculation can end in one that is up to 0.1 eV per atom above the lowest, with another gap and another ranking of the magnetic orders. In our tests against measurement, r²SCAN bound trivalent americium too weakly, by about 0.8 eV for each Am atom, and tetravalent by 0.4. So it can make americium divalent where it really isn't.", "The ground state's moments on americium are the spins alone, without the orbital moments that spin–orbit coupling brings. In trivalent americium, the usual kind, the orbital moment cancels the spin, so americium may really have no moment.", "r²SCAN puts the filled 5f levels of americium too high and the empty ones too low, so the real gap may be much wider than r²SCAN's, as it was by 1.5 to 2 eV in our tests of three dioxides.", "With spin–orbit coupling a gap in r²SCAN+rVV10 is usually too narrow, so it needn't be nearer the real one than the gap without.", "r²SCAN+rVV10 can choose the wrong magnetic order, or give one to a crystal that really has none."], "caution": "The crystal's structure or ground state is in some doubt; see the notes after the results.", "structure": {"cell": {"a": 4.569, "c": 28.189}, "sites": [["Pb", "1a", 0, 0, 0], ["Am", "1a", 0, 0, 0.2498], ["Am", "1b", "1/3", "2/3", 0.5], ["Am", "1b", "1/3", "2/3", 0.7496], ["I", "1a", 0, 0, 0.4344], ["I", "1a", 0, 0, 0.684], ["I", "1b", "1/3", "2/3", 0.1841], ["I", "1b", "1/3", "2/3", 0.9334], ["I", "1c", "2/3", "1/3", 0.0665], ["I", "1c", "2/3", "1/3", 0.3154], ["I", "1c", "2/3", "1/3", 0.5656], ["I", "1c", "2/3", "1/3", 0.8152]], "relaxed_in": "r²SCAN+rVV10", "starting_structure": "a guess, made by putting other elements into another crystal's structure, with its cell estimated from like compounds, by learned potentials and a fit to DFT's volumes"}, "values": {"filled_shells": {"Pb 6s": {"electrons_per_atom": 2.0, "centre_eV": -9.06, "lower_mark_eV": -10.6, "upper_mark_eV": -3.5}, "Pb 6p": {"electrons_per_atom": 1.6, "centre_eV": null, "lower_mark_eV": null, "upper_mark_eV": -3.7}, "Am 6d": {"electrons_per_atom": 1.5, "centre_eV": null, "lower_mark_eV": null, "upper_mark_eV": -2.8}, "Am 5f": {"electrons_per_atom": 7.0, "centre_eV": -0.35, "lower_mark_eV": -0.5, "upper_mark_eV": -0.2}, "I 5p": {"electrons_per_atom": 5.2, "centre_eV": -3.84, "lower_mark_eV": -4.9, "upper_mark_eV": -3.0}}, "shares_within_0.3_eV_of_the_valence_band_top_percent": {"Am 5f": 94, "I 5p": 4, "Am 6d": 1, "the rest": 1}, "shares_within_0.3_eV_of_the_conduction_band_bottom_percent": {"Am 6d": 48, "Pb 6p": 32, "I 5p": 8, "Am 5f": 1, "the rest": 11}, "shares_of_the_highest_filled_state_percent": {"Am 5f": 88, "I 5p": 12}, "shares_of_the_lowest_empty_state_percent": {"Pb 6p": 79, "I 5p": 5, "Am 5f": 1, "the rest": 16}, "other_spins_edge_below_the_valence_band_top_eV": 2.38, "other_spins_edge_above_the_conduction_band_bottom_eV": 0.0, "top_and_bottom_have_opposite_spins": true}, "ground_state": {"method": "r²SCAN+rVV10", "program": "our DFT code", "energy_above_hull_meV_per_atom": 10, "magnetic_order": "ferromagnetic", "kind_of_order_is_decided_in_this_method": false}, "notes_on_the_results": {"notes": ["Part of Pb 6p lies far down, among the s bands, which pull its lower mark down to −13.2 eV, and can pull its centre too, which comes out at −5.31 eV, so neither is given as a value.", "Part of Am 6d lies far down, among the s bands, which pull its lower mark down to −14.0 eV, and can pull its centre too, which comes out at −5.63 eV, so neither is given as a value.", "The remaining notes are on the crystal's structure and ground state.", "The magnetic order is undecided, since the lowest states are too close to rank with confidence."]}, "run_times": {"this_property": ["Our DFT code, r²SCAN+rVV10 single point with density of states (12 atoms, 192 k-points, 588-point k-mesh for the density of states, spin-polarised): 4.3 min on 16 vCPUs (Intel Xeon)."]}}